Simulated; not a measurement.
{"formula": "CrTiVSe4", "space_group": "Cm", "property": "refractive index and optical absorption", "method": {"name": "r²SCAN by independent particles, moved to HSE06's gap, without excitons, local fields, phonons or spin–orbit coupling", "program": "dft", "known_error": "We have no test on magnets, and in our tests on 54 other crystals with direct gaps over 1.2 eV, it missed the refractive index measured below the gap by 3% on average."}, "notes": ["HSE06 can open a false gap in a magnetic chalcogenide, pnictide or intermetallic compound of V, Cr, Fe, Co or Ni that is really a metal, or make a real gap far too wide: in one of our tests three times the measured one.", "The onsets share the error of HSE06's gap. In our tests on 44 magnetic insulators of 3d metals, HSE06 missed the measured gap, mostly an edge of absorption, by 0.7 eV on average, and was usually too wide.", "The remaining notes are on the crystal's structure and ground state.", "r²SCAN can choose the wrong magnetic order, or give one to a crystal that really has none."], "caution": "Some of these results are doubtful; see the notes after them.", "values": {"refractive_index_at_long_wavelengths": 3.57, "electronic_permittivity": 12.7, "refractive_index_at_589_nm": 3.59, "refractive_index_at_589_nm_by_polarisation": {"along b": 2.32, "at 8° from a": 3.91, "nearly perpendicular to the ab plane": 4.27}, "birefringence_at_long_wavelengths": 0.221, "birefringence_at_589_nm": 1.948, "abbe_number": null, "onset_of_direct_absorption_at_1_per_μm_eV": 1.38, "onset_above_band_gap_eV": 0.2, "onset_of_direct_absorption_at_10_per_μm_eV": 1.4, "direct_absorption_at_589_nm_per_μm": 25, "efficiency_of_an_ideal_solar_cell_0.5_μm_thick_by_direct_absorption_percent": 27.3}, "structure": {"cell": {"a": 13.449, "b": 3.649, "c": 6.382, "beta": 117.01}, "sites": [["Cr", "2a", 0, 0, 0], ["Ti", "2a", 0.4848, 0, 0.4303], ["V", "2a", 0.742, 0, 0.7253], ["Se", "2a", 0.1095, 0, 0.7518], ["Se", "2a", 0.3799, 0, 0.7032], ["Se", "2a", 0.6237, 0, 0.2631], ["Se", "2a", 0.861, 0, 0.1708]], "relaxed_in": "r²SCAN", "starting_structure": "a calculated one, made by putting other elements into a structure from the Materials Project or the Crystallography Open Database and relaxing it with the learned potential PET-OMat"}, "ground_state": {"method": "r²SCAN", "program": "dft", "energy_above_hull_meV_per_atom": 26, "magnetic_order": "antiferromagnetic"}, "notes_on_the_results": {"notes": ["Every transition is moved up by 1.05 eV, which makes the least direct gap 1.38 eV, as in HSE06. The band gap in HSE06 is 1.18 eV, and without phonons nothing is absorbed between the two.", "The transition across r²SCAN's least direct gap is weak: its Kane energy 2|p|²/m is 0.12 eV, as a mean over polarisations. No transition at that point up to 3.0 eV higher has a mean Kane energy of 1 eV. But absorption is strong just above that gap, so the transition across the least direct gap doesn't describe the edge.", "Up to 8 eV, the mean ε₂, smoothed, has peaks of 14 at 1.7 eV, 9.4 at 2.4 eV, 9.5 at 3.2 eV and 9.6 at 4.8 eV.", "Light of 589 nm lies above the direct gap, so the index there is the real part of a complex one, which we haven't tested and which can change fast with the wavelength. The mean index doesn't rise from 656 nm to 486, where it is 3.54 and 3.01, so it has no Abbe number.", "Sunlight (AM1.5G) offers 41.0 mA/cm² above the band gap of 1.18 eV, of which a film 500 nm thick on a mirror, with no reflection at its front, absorbs 33.7 by direct transitions. With only the radiative loss of a perfect absorber with that gap, a film's efficiency would be 27.3%. That is as uncertain as the absorption near the edge.", "The shift exceeds the gap that it corrects, so the strength of the absorption near the edge is uncertain. Where that absorption is strong, the index is uncertain too, even at long wavelengths. In a magnet one shift for all transitions is crude, and those within an ion's own shell, which colour many such crystals, are missing.", "The remaining notes are on the crystal's structure and ground state.", "Against the structure on which the magnetic orders were first compared, the lowest one's relaxation shifts atoms by up to 0.10 Å.", "Calculated moments can open a gap as narrow as this crystal's in one that is really a metal, as r²SCAN's do in TaSe₂, though a real gap may also be wider."]}, "run_times": {"this_property": ["HSE06 single point with band energies (14 atoms, 36 k-points, bands at 8 k-points, spin-polarised): 2.1 min on 16 vCPUs (AMD EPYC).", "r²SCAN single point with independent-particle optics, 2 runs (14 atoms, 160 k-points, spin-polarised): 64 s (1 k-point for the optics, 48 empty bands) and 26 min (84 empty bands) on 16 vCPUs (AMD EPYC).", "Together these used 7.8 vCPU-hours."]}}